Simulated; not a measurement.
{"formula": "LiMnO4·3H2O", "space_group": "P6_3mc", "property": "infrared spectrum", "method": {"name": "r²SCAN+rVV10, from the harmonic vibrations at Γ and the Born charges, with the response to a field in r²SCAN", "program": "dft", "known_error": "In our tests of r²SCAN on 200 measured infrared and Raman lines of 41 crystals, half of the frequencies were within 1.6% and nine in ten within 7%, soft ones worst, but no intensity was compared with a measurement."}, "notes": ["By symmetry, the optical modes are 15E2, seen in Raman spectra alone; 9A1 + 14E1, seen in both Raman and infrared spectra; and 5A2 + 10B1 + 5B2, seen in neither.", "Only a few kinds of bond are examined in naming a mode's motion, so it may also stretch others.", "The lines are at their harmonic, transverse frequencies. Stability away from Γ wasn't calculated. Intensities are areas, averaged over directions and for a mole of the formula as it's written. A relative one has the largest as 100, and is null where symmetry forbids the line. Brackets give the direction of the field that is absorbed. Only the main shares of the kinetic energy are given.", "Harmonic stretches of bonds to H lie several per cent above the real ones.", "The remaining notes are on the crystal's structure and ground state.", "The gap in r²SCAN+rVV10 is typically 20 to 30% too narrow, by our tests."], "structure": {"cell": {"a": 7.6, "c": 5.236}, "sites": [["Li", "2a", 0, 0, 0], ["Mn", "2b", "1/3", "2/3", 0.2407], ["O", "2b", "1/3", "2/3", 0.9378], ["O", "6c", 0.1233, 0.8767, 0.7491], ["O", "6c", 0.4481, 0.5519, 0.3411], ["H", "12d", 0.0663, 0.3357, 0.763]], "relaxed_in": "r²SCAN+rVV10", "starting_structure": "a calculated one from the Materials Project"}, "values": {"infrared_active_lines": 23, "strongest_line_cm-1": 3637, "its_intensity_km_per_mol": 4591, "total_intensity_km_per_mol": 10208, "highest_polar_longitudinal_frequency_cm-1": 3679, "lines": [{"frequency_cm-1": 74, "symmetry": "A1 (∥ c)", "relative_intensity": 0, "raman_active": true, "kinetic_energy": "O 73%, Mn 15%", "motion": "shifts H₂O groups"}, {"frequency_cm-1": 85, "symmetry": "A2", "relative_intensity": null, "raman_active": false, "kinetic_energy": "O 97%"}, {"frequency_cm-1": 88, "symmetry": "E2", "relative_intensity": null, "raman_active": true, "kinetic_energy": "O 90%"}, {"frequency_cm-1": 95, "symmetry": "B1", "relative_intensity": null, "raman_active": false, "kinetic_energy": "O 53%, Mn 47%"}, {"frequency_cm-1": 105, "symmetry": "B2", "relative_intensity": null, "raman_active": false, "kinetic_energy": "O 98%"}, {"frequency_cm-1": 110, "symmetry": "E2", "relative_intensity": null, "raman_active": true, "kinetic_energy": "O 63%, Mn 35%"}, {"frequency_cm-1": 129, "symmetry": "E1 (⊥ c)", "relative_intensity": 0, "raman_active": true, "kinetic_energy": "O 90%"}, {"frequency_cm-1": 154, "symmetry": "E1 (⊥ c)", "relative_intensity": 1, "raman_active": true, "kinetic_energy": "O 78%"}, {"frequency_cm-1": 165, "symmetry": "E1 (⊥ c)", "relative_intensity": 0, "raman_active": true, "kinetic_energy": "O 85%", "motion": "shifts H₂O groups"}, {"frequency_cm-1": 173, "symmetry": "A2", "relative_intensity": null, "raman_active": false, "kinetic_energy": "O 86%", "motion": "shifts H₂O groups"}, {"frequency_cm-1": 185, "symmetry": "E2", "relative_intensity": null, "raman_active": true, "kinetic_energy": "O 81%", "motion": "shifts H₂O groups"}, {"frequency_cm-1": 202, "symmetry": "E2", "relative_intensity": null, "raman_active": true, "kinetic_energy": "O 80%, H 17%", "motion": "shifts H₂O groups"}, {"frequency_cm-1": 206, "symmetry": "B2", "relative_intensity": null, "raman_active": false, "kinetic_energy": "O 78%, H 22%", "motion": "shifts H₂O groups"}, {"frequency_cm-1": 223, "symmetry": "E1 (⊥ c)", "relative_intensity": 4, "raman_active": true, "kinetic_energy": "O 75%, H 21%", "motion": "shifts H₂O groups"}, {"frequency_cm-1": 238, "symmetry": "B1", "relative_intensity": null, "raman_active": false, "kinetic_energy": "O 94%", "motion": "shifts H₂O groups"}, {"frequency_cm-1": 239, "symmetry": "E2", "relative_intensity": null, "raman_active": true, "kinetic_energy": "O 85%", "motion": "shifts H₂O groups"}, {"frequency_cm-1": 282, "symmetry": "B1", "relative_intensity": null, "raman_active": false, "kinetic_energy": "O 88%", "motion": "shifts H₂O groups"}, {"frequency_cm-1": 292, "symmetry": "E2", "relative_intensity": null, "raman_active": true, "kinetic_energy": "Li 82%"}, {"frequency_cm-1": 307, "symmetry": "A1 (∥ c)", "relative_intensity": 0, "raman_active": true, "kinetic_energy": "O 87%", "motion": "shifts H₂O groups"}, {"frequency_cm-1": 323, "symmetry": "A1 (∥ c)", "relative_intensity": 3, "raman_active": true, "kinetic_energy": "Li 85%"}, {"frequency_cm-1": 367, "symmetry": "E1 (⊥ c)", "relative_intensity": 0, "raman_active": true, "kinetic_energy": "Li 49%, O 31%, H 20%"}, {"frequency_cm-1": 385, "symmetry": "E2", "relative_intensity": null, "raman_active": true, "kinetic_energy": "O 99%"}, {"frequency_cm-1": 386, "symmetry": "E1 (⊥ c)", "relative_intensity": 0, "raman_active": true, "kinetic_energy": "O 92%"}, {"frequency_cm-1": 405, "symmetry": "B2", "relative_intensity": null, "raman_active": false, "kinetic_energy": "H 91%", "motion": "turns H₂O groups"}, {"frequency_cm-1": 406, "symmetry": "A1 (∥ c)", "relative_intensity": 0, "raman_active": true, "kinetic_energy": "O 77%, Mn 22%"}, {"frequency_cm-1": 416, "symmetry": "B1", "relative_intensity": null, "raman_active": false, "kinetic_energy": "O 77%, Mn 22%"}, {"frequency_cm-1": 422, "symmetry": "E1 (⊥ c)", "relative_intensity": 1, "raman_active": true, "kinetic_energy": "O 77%, Mn 19%"}, {"frequency_cm-1": 422, "symmetry": "E2", "relative_intensity": null, "raman_active": true, "kinetic_energy": "O 77%, Mn 21%"}, {"frequency_cm-1": 434, "symmetry": "A2", "relative_intensity": null, "raman_active": false, "kinetic_energy": "H 90%", "motion": "turns H₂O groups"}, {"frequency_cm-1": 462, "symmetry": "E2", "relative_intensity": null, "raman_active": true, "kinetic_energy": "H 93%", "motion": "turns H₂O groups"}, {"frequency_cm-1": 469, "symmetry": "B2", "relative_intensity": null, "raman_active": false, "kinetic_energy": "H 93%", "motion": "turns H₂O groups"}, {"frequency_cm-1": 473, "symmetry": "E1 (⊥ c)", "relative_intensity": 0, "raman_active": true, "kinetic_energy": "H 94%", "motion": "turns H₂O groups"}, {"frequency_cm-1": 501, "symmetry": "A1 (∥ c)", "relative_intensity": 33, "raman_active": true, "kinetic_energy": "H 91%", "motion": "turns H₂O groups"}, {"frequency_cm-1": 510, "symmetry": "B1", "relative_intensity": null, "raman_active": false, "kinetic_energy": "Li 97%"}, {"frequency_cm-1": 543, "symmetry": "E2", "relative_intensity": null, "raman_active": true, "kinetic_energy": "H 83%, O 17%", "motion": "turns H₂O groups"}, {"frequency_cm-1": 599, "symmetry": "E1 (⊥ c)", "relative_intensity": 29, "raman_active": true, "kinetic_energy": "H 62%, Li 21%, O 16%", "motion": "turns H₂O groups"}, {"frequency_cm-1": 630, "symmetry": "A2", "relative_intensity": null, "raman_active": false, "kinetic_energy": "H 100%", "motion": "turns H₂O groups"}, {"frequency_cm-1": 670, "symmetry": "E1 (⊥ c)", "relative_intensity": 0, "raman_active": true, "kinetic_energy": "H 93%", "motion": "turns H₂O groups"}, {"frequency_cm-1": 684, "symmetry": "E2", "relative_intensity": null, "raman_active": true, "kinetic_energy": "H 90%", "motion": "turns H₂O groups"}, {"frequency_cm-1": 693, "symmetry": "B1", "relative_intensity": null, "raman_active": false, "kinetic_energy": "H 91%", "motion": "turns H₂O groups"}, {"frequency_cm-1": 932, "symmetry": "B1", "relative_intensity": null, "raman_active": false, "kinetic_energy": "O 99%", "motion": "stretches Mn–O"}, {"frequency_cm-1": 933, "symmetry": "A1 (∥ c)", "relative_intensity": 0, "raman_active": true, "kinetic_energy": "O 99%", "motion": "stretches Mn–O"}, {"frequency_cm-1": 962, "symmetry": "E1 (⊥ c)", "relative_intensity": 23, "raman_active": true, "kinetic_energy": "O 66%, Mn 32%", "motion": "stretches Mn–O"}, {"frequency_cm-1": 981, "symmetry": "A1 (∥ c)", "relative_intensity": 8, "raman_active": true, "kinetic_energy": "O 69%, Mn 30%", "motion": "stretches Mn–O"}, {"frequency_cm-1": 983, "symmetry": "E2", "relative_intensity": null, "raman_active": true, "kinetic_energy": "O 68%, Mn 32%", "motion": "stretches Mn–O"}, {"frequency_cm-1": 999, "symmetry": "B1", "relative_intensity": null, "raman_active": false, "kinetic_energy": "O 69%, Mn 30%", "motion": "stretches Mn–O"}, {"frequency_cm-1": 1622, "symmetry": "E1 (⊥ c)", "relative_intensity": 11, "raman_active": true, "kinetic_energy": "H 93%", "motion": "bends H₂O groups"}, {"frequency_cm-1": 1627, "symmetry": "E2", "relative_intensity": null, "raman_active": true, "kinetic_energy": "H 93%", "motion": "bends H₂O groups"}, {"frequency_cm-1": 1646, "symmetry": "A1 (∥ c)", "relative_intensity": 2, "raman_active": true, "kinetic_energy": "H 94%", "motion": "bends H₂O groups"}, {"frequency_cm-1": 1689, "symmetry": "B1", "relative_intensity": null, "raman_active": false, "kinetic_energy": "H 93%", "motion": "bends H₂O groups"}, {"frequency_cm-1": 3582, "symmetry": "E2", "relative_intensity": null, "raman_active": true, "kinetic_energy": "H 96%", "motion": "stretches O–H symmetrically"}, {"frequency_cm-1": 3592, "symmetry": "E1 (⊥ c)", "relative_intensity": 5, "raman_active": true, "kinetic_energy": "H 96%", "motion": "stretches O–H symmetrically"}, {"frequency_cm-1": 3601, "symmetry": "B1", "relative_intensity": null, "raman_active": false, "kinetic_energy": "H 96%", "motion": "stretches O–H symmetrically"}, {"frequency_cm-1": 3620, "symmetry": "A1 (∥ c)", "relative_intensity": 0, "raman_active": true, "kinetic_energy": "H 96%", "motion": "stretches O–H symmetrically"}, {"frequency_cm-1": 3634, "symmetry": "A2", "relative_intensity": null, "raman_active": false, "kinetic_energy": "H 92%", "motion": "stretches O–H antisymmetrically"}, {"frequency_cm-1": 3636, "symmetry": "B2", "relative_intensity": null, "raman_active": false, "kinetic_energy": "H 93%", "motion": "stretches O–H antisymmetrically"}, {"frequency_cm-1": 3637, "symmetry": "E1 (⊥ c)", "relative_intensity": 100, "raman_active": true, "kinetic_energy": "H 92%", "motion": "stretches O–H antisymmetrically"}, {"frequency_cm-1": 3639, "symmetry": "E2", "relative_intensity": null, "raman_active": true, "kinetic_energy": "H 92%", "motion": "stretches O–H antisymmetrically"}]}, "ground_state": {"method": "r²SCAN+rVV10", "program": "dft", "energy_above_hull_meV_per_atom": 46, "magnetic_order": "none"}, "notes_on_the_results": {"notes": ["The Born charges, as means over directions and each element's atoms, are 1.09 for Li, 2.65 for Mn, −1.03 for O and 0.58 for H. A line's dipole needn't follow from the mean Born charges, since their principal values run from −2.41 to −0.32 for O and from 0.32 to 0.94 for H."]}, "run_times": {"this_property": ["r²SCAN+rVV10 finite-difference Γ-point phonons with their ground state (30 atoms, 80 k-points): 2.9 min on 16 vCPUs (Intel Xeon).", "r²SCAN DFPT permittivity and Born charges with their ground state (30 atoms, 80 k-points, further k-points of its own for the field's response): 18 s on 16 vCPUs (AMD EPYC).", "Together these used 51 vCPU-minutes."]}}